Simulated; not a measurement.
{"property": "capture of carriers at a defect's level", "host": "α-Al₂O₃", "formula": "Al2O3", "space_group": "R-3c", "defect": "Ga on a site of Al next to a vacancy of Al", "symbol": "Ga_Al–v_Al", "level": "(+2/+1)", "method": "Every value is calculated by DFT, and not measured, in our plane-wave PAW DFT code. Each is under its method's name: the screened hybrid HSE06; DD-r²SCAN, which is r²SCAN with a share of 1/ε∞ = 0.322 of unscreened exact exchange; the middle-range hybrid HISS; or plain r²SCAN, whose gap is too narrow. The cell has 190 sites, on r²SCAN's lattice, with one mean-value k-point and smooth cutoffs centred on 510 eV (HSE06 and HISS) and 540 eV (DD-r²SCAN and r²SCAN). Each charge's start came from a search of many sites, shapes and spins in r²SCAN and HSE06, on an earlier build. HSE06 relaxed those starts. To find two states that a downhill path joins, one charge's structure is then given the other charge and relaxed. Each method relaxed both states at those spins, and followed each along the line through the minima, with closed shells kept unpolarised. Lower electronic states were searched for at both minima's structures, and not at the other points. The points take a looser SCF tolerance than the default, which moved a test's energy by under 0.2 meV. Where the carrier leaves its orbital on the defect, the difference of the two curves is extended as a straight line. Levels have Kumagai and Oba's correction (Phys. Rev. B 89, 195205), and count from that method's own band edges. The ions beyond the cell are added, as a second vibration that a point charge displaces, to the relaxation energies, Huang–Rhys factors, light, barriers and cross-sections. Cross-sections follow Alkauskas, Yan and Van de Walle (Phys. Rev. B 90, 075202), on each method's anharmonic curves. All take HSE06's electron–phonon coupling with the bands within 26 meV of the edge, uncorrected for the cell's charge, and a point charge's Sommerfeld factor at HSE06's harmonic mean mass. That analysis is by our own code. There is no spin–orbit coupling, dispersion term, vibrational entropy or narrowing of the gap by vibrations.", "lab_check": {"result": "This kind missed most of the marks that were set before it was compared with measurements. Only its levels passed. The figures are HSE06's, mostly for Si, Ge and GaN, and no gate oxide or silicon nitride was checked.", "levels": "Passed in HSE06 and DD-r²SCAN, and missed in the other two. 55 of 57 were found, and missed by 0.13 eV on average (10% of the gap), and by up to 0.67. DD-r²SCAN's missed by 0.13, HISS's by 0.18 and r²SCAN's by 0.28. Differences within a host missed by 0.14 eV, which is 90% of their mean size, though those over 0.2 eV had the right sign in 93% of pairs. The only three in oxides (Ga₂O₃ and ZnO) were all about 0.4 eV too shallow (34 to 71% of their depth). HSE06's gaps of GaN and AlN are 8% too narrow, and the other hybrids' 5 to 16% too wide. Oxides' gaps may be further off.", "relaxation_energies": "Missed. 20 were too large by 0.17 eV on average (53% of the measured mean), as an offset and not a factor, and the other hybrids' were larger still. In GaN about 0.07 eV of that comes from how the measured ones are defined. Changes within a host were good to 28%, and those over 0.1 eV had the right sign in 96% of pairs. Ten phonon energies were 37% too low, largely as they leave out the ions beyond the cell.", "light": "Missed. All 16 energies were too low, by 0.45 eV on average (17%; DD-r²SCAN's missed by 12% and HISS's by 11%) and by up to 1.3 in ZnO, though changes over 0.2 eV within a host all had the right sign. Ten widths in GaN were within 11% on average, but their order was unreliable.", "cross_sections": "Missed badly. 30 of 44 got a value. The 16 that release under three times their relaxation energy were off by a median factor of 10, and by up to 10⁵. The other 14 were off by a median factor of about 6,000, and by up to 10¹⁰ or more, nearly all too low, as were all 7 at attractive centres.", "barriers": "Missed. The cross-sections' own had a value for only 11, which missed by 0.02 eV on average, or as much as their size. Of the 16 classical barriers on the curves, 8 were under 0.1 eV, and the rest were 0.12 to 2.3 eV. So a high barrier or a small cross-section here doesn't show that the real capture is slow."}, "known_error": "A random sample, of 69 levels of 25 defects, was repeated in HSE06 in a cell about twice as large, at one k-point. In gaps over 2 eV the levels moved by 0.3% of the gap on average, the relaxation energies by 1.5% of their mean and the barriers by 5% of theirs. In narrower gaps those were 1.3%, 7% and 27%, the last mostly in a few cases. Cross-sections typically moved under twofold, but at worst by over 10⁵ (in Ge). By the later, fuller set of those repeats, about one in nine distances between the minima, and one in seven Huang–Rhys factors, moved by 10% or more. Searching 26 crossings in all coordinates changed their barriers by about 20% of their mean, and lowered 5 by over 0.1 eV. In a small cell, VASP's HSE06 repeated 172 sums of the two relaxation energies to 0.3% of their mean in the wider gaps, and to 0.5% in the narrower. In one more it ended in another electronic state, and was 55% higher. A barrier that rests on an extended curve is rough. Searching 61 defects again, with three times the random moves, found a lower state at 7 of their 183 stable charges (4%).", "definitions": "Q is the mass-weighted distance along the straight line from the higher charge's minimum (x = 0) to the lower's (x = 1). A charge's relaxation energy is its energy at the other's structure above its own minimum. Its phonon energy is from the cell's curvature along Q about that minimum, and its Huang–Rhys factor counts the phonons in its relaxation. A barrier on the curves is the least classical energy at which the two states meet, with the carrier at its band's edge. Tunnelling or a crossing off the line can make a real activation energy far lower, and a repulsive centre's field adds to it. Marcus's is (released − λ)²/4λ, for the mean relaxation energy λ, where the two are within twofold. A capture is inverted if it releases more than the final charge's relaxation energy. Light's energies are vertical ones, between the level and that band's edge. They're given where they lie in the gap and both charges keep the carrier on the defect, and don't show that it glows. A width is at half height, for a Gaussian. It takes one vibration along the line for all those in the cell, and so is narrower than they would give wherever soft and stiff ones both take part. A cross-section is for direct capture by many phonons alone, into one final structure, and is the coefficient over √(3kT/m), with the density-of-states mass. It leaves out capture through excited or hydrogen-like states, other vibrations, Auger capture and light, so a real one can be far larger. The carrier is taken to be in its band, though many oxides trap holes by themselves. A host's atom between the sites, with an empty site beside it, has sometimes just swung aside by about 1 Å, with its bonds whole. A small v is a vacancy.", "notes_with_values_in_HSE06_unless_they_name_another_method": ["Some of these results are doubtful; see the notes after them."], "band_gap_eV": {"HSE06": 8.11, "DD-r²SCAN": 10.15, "HISS": 9.45, "r²SCAN": 7.15}, "level_above_valence_band_eV": {"HSE06": 0.45, "DD-r²SCAN": 1.5, "HISS": 0.95, "r²SCAN": -0.1}, "distance_between_the_minima_u½Å": {"HSE06": 1.99, "DD-r²SCAN": 2.16, "HISS": 2.18, "r²SCAN": 1.08}, "longest_move_of_an_atom_Å": {"HSE06": 0.2, "DD-r²SCAN": 0.2, "HISS": 0.2, "r²SCAN": 0.09}, "part_of_each_relaxation_energy_from_ions_beyond_the_cell_eV": 0.39, "states": [{"charge": 2, "net_spin_μB": 5, "structure_in_HSE06": "One Ga lies on a 6-fold site of Al, with 6 O at 1.88 to 2.04 Å. A 6-fold site of Al is empty, 2.83 Å from the Ga.", "relaxation_is_a_rough_one_from_an_extended_curve_in": "r²SCAN", "relaxation_energy_eV": {"HSE06": 1.0, "DD-r²SCAN": 1.42, "HISS": 1.4, "r²SCAN": 0.6}, "phonon_energy_meV": {"HSE06": 43, "DD-r²SCAN": 46, "HISS": 45, "r²SCAN": 42}, "Huang_Rhys_factor": {"HSE06": 18.0, "DD-r²SCAN": 26.0, "HISS": 26.0, "r²SCAN": 8.4}}, {"charge": 1, "net_spin_μB": 4, "structure_in_HSE06": "One Ga lies on a 6-fold site of Al, with 6 O at 1.81 to 2.18 Å. A 6-fold site of Al is empty, 2.70 Å from the Ga.", "relaxation_energy_eV": {"HSE06": 1.04, "DD-r²SCAN": 1.52, "HISS": 1.54, "r²SCAN": 0.63}, "phonon_energy_meV": {"HSE06": 45, "DD-r²SCAN": 49, "HISS": 49, "r²SCAN": 44}, "Huang_Rhys_factor": {"HSE06": 18.0, "DD-r²SCAN": 27.0, "HISS": 27.0, "r²SCAN": 9.0}}], "electron_capture": {"reaction": "Ga_Al–v_Al(+2) + e⁻ → Ga_Al–v_Al(+1)", "centre": "attractive", "energy_released_eV": {"HSE06": 7.66, "DD-r²SCAN": 8.64, "HISS": 8.5, "r²SCAN": 7.25}, "barrier_rests_on_an_extended_curve_in": "DD-r²SCAN, HISS and r²SCAN", "barrier_on_the_curves_eV": {"HSE06": "not found, as the level stops moving", "DD-r²SCAN": "over 2.5", "HISS": "over 2.5", "r²SCAN": "over 2.5"}, "Marcus's_barrier_eV": {"HSE06": "over 2.5", "DD-r²SCAN": "over 2.5", "HISS": "over 2.5", "r²SCAN": "over 2.5"}, "emitted_light_eV": {"HSE06": 6.62, "DD-r²SCAN": 7.13, "HISS": 6.96, "r²SCAN": 6.62}, "its_width_at_0_K_eV": {"HSE06": 0.52, "r²SCAN": 0.53}, "absorbed_light_that_frees_the_carrier_eV": {"DD-r²SCAN": 10.07}, "doubts_on_the_cross_section": "The coupling along the line is very weak, as it is where symmetry forbids it, so other vibrations, or a band just past the edge, may carry the capture. An attractive centre often captures much faster through its hydrogen-like states.", "direct_multiphonon_cross_section_at_300_K_cm²": {"DD-r²SCAN": "under 1e-24", "HISS": "under 1e-24", "r²SCAN": "under 1e-24"}, "in_HSE06": {"coupling_eV_per_u½Å": 0.0016, "coupling_taken_at": "Ga_Al–v_Al(+2)", "Sommerfeld_factor_at_300_K": 20.0}}, "hole_capture": {"reaction": "Ga_Al–v_Al(+1) + h⁺ → Ga_Al–v_Al(+2)", "centre": "repulsive", "energy_released_eV": {"HSE06": 0.45, "DD-r²SCAN": 1.5, "HISS": 0.95, "r²SCAN": -0.1}, "barrier_rests_on_an_extended_curve_in": "DD-r²SCAN and HISS", "barrier_on_the_curves_eV": {"HSE06": 0.11, "DD-r²SCAN": 0.0, "HISS": 0.06, "r²SCAN": 0.21}, "Marcus's_barrier_eV": {"HSE06": 0.08, "DD-r²SCAN": 0.0, "HISS": 0.05, "r²SCAN": 0.21}, "emitted_light_eV": {"DD-r²SCAN": 0.08}, "absorbed_light_that_frees_the_carrier_eV": {"HSE06": 1.49, "DD-r²SCAN": 3.02, "HISS": 2.48, "r²SCAN": 0.53}, "direct_multiphonon_cross_section_at_300_K_cm²": {"HSE06": 3.4e-19, "DD-r²SCAN": 9.5e-18, "HISS": 1.5e-18, "r²SCAN": 1e-21}, "its_range_among_the_hybrids_in_decades": 1.4, "in_HSE06": {"coupling_eV_per_u½Å": 0.026, "coupling_taken_at": "Ga_Al–v_Al(+2)", "Sommerfeld_factor_at_300_K": 0.0013, "coefficient_at_300_K_cm³_per_s": 2.7e-12, "cross_section_cm²": {"150 K": 2.6e-20, "450 K": 1.4e-18}, "its_activation_energy_near_300_K_eV": 0.09}}, "agreement_between_methods": {"the_level_lies": {"in the gap's lower half": "HSE06, DD-r²SCAN and HISS", "outside the gap": "r²SCAN"}, "the_lower_barrier_on_the_curves_is": {"the hole's": "DD-r²SCAN, HISS and r²SCAN"}, "the_electron's_capture_is": {"inverted": "HSE06, DD-r²SCAN, HISS and r²SCAN"}, "the_hole's_capture_is": {"not inverted": "HSE06, HISS and r²SCAN", "inverted": "DD-r²SCAN"}, "range_of_λ_among_the_hybrids_as_percent_of_its_mean": 34}, "atoms_in_HSE06": {"orbital_that_takes_the_carrier": "By Löwdin's projections at x = 0.5 and one k-point, which can make like atoms differ, it has 46% on O3 (mostly p), 15% on O11 (mostly p), 10% on O9 (mostly p) and 6% on O7 (mostly p), and 4% on the half of the atoms that is furthest from the defect.", "bonds_and_near_distances_that_change_most_Å_from_+2_to_+1": ["O3–O11 2.40 → 2.68", "O3–O8 4.197 → 4.031", "O7–O3 3.011 → 2.848", "O6–Ga1 2.035 → 2.183", "O3–Al1 1.962 → 1.850", "O3–Ga1 1.912 → 1.813", "Al3–O11 2.051 → 1.955", "O3–O10 2.692 → 2.600", "Al2–O14 1.852 → 1.928", "Al1–O12 1.852 → 1.926"], "shortest_distances_between_a_vacancy's_neighbours_Å": ["O–O 2.63 → 2.62 (2.53 in the perfect crystal)", "O–O 2.69 → 2.60 (2.53 in the perfect crystal)", "O–O 2.64 → 2.72 (2.53 in the perfect crystal)", "O–O 2.80 → 2.80 (2.62 in the perfect crystal)", "O–O 2.85 → 2.88 (2.62 in the perfect crystal)", "O–O 3.01 → 2.85 (2.73 in the perfect crystal)"], "columns": "atom | place at x = 0, in Å from the defect's middle | move to x = 1, in Å | moments at x = 0 and 1, in μB | Bader charges likewise", "nearest_atoms": ["Ga1 | -0.01 -1.39 0.28 | -0.05 0.14 0.07 | 0.02 0.01 | 2.06 2.05", "O1 | -0.96 -2.81 1.06 | 0.01 0.03 0.01 | 0.00 0.00 | -1.61 -1.62", "O2 | 1.71 -1.47 1.06 | 0.00 0.00 0.00 | 0.01 0.01 | -1.60 -1.61", "O3 | -0.79 0.03 1.29 | -0.03 0.15 -0.14 | 0.66 0.04 | -1.03 -1.53", "O4 | 0.84 -0.26 -1.17 | 0.01 -0.01 -0.01 | 0.75 0.74 | -0.97 -0.98", "O5 | -1.47 -1.36 -1.12 | 0.00 -0.01 -0.02 | 0.00 0.00 | -1.64 -1.65", "O6 | 0.78 -2.60 -1.15 | -0.01 0.00 0.00 | 0.12 0.12 | -1.56 -1.58", "O7 | -1.84 1.49 -1.12 | -0.03 0.02 -0.01 | 0.76 0.73 | -1.03 -1.05", "O8 | 1.03 2.94 -1.12 | 0.01 0.00 0.00 | 0.74 0.74 | -1.05 -1.05", "O9 | 1.45 1.39 1.17 | 0.05 0.01 0.00 | 0.09 0.04 | -1.63 -1.67", "O10 | -0.82 2.72 1.24 | -0.02 0.06 0.00 | 0.73 0.71 | -1.06 -1.07", "Al1 | 0.06 1.39 2.42 | -0.03 -0.04 -0.10 | 0.02 0.01 | 2.59 2.59", "O11 | -1.61 -1.24 3.17 | -0.05 -0.03 0.09 | 0.20 0.00 | -1.56 -1.72", "Al2 | -2.51 0.03 1.95 | 0.10 -0.01 -0.02 | 0.01 0.00 | 2.59 2.59", "O12 | 0.74 2.90 3.25 | -0.01 -0.01 -0.02 | 0.00 0.00 | -1.72 -1.72", "O13 | 3.13 1.27 3.25 | 0.01 -0.01 0.01 | 0.01 0.00 | -1.72 -1.72", "O14 | -3.85 0.03 3.23 | 0.01 -0.01 -0.01 | 0.00 0.00 | -1.73 -1.73", "Al3 | -2.36 0.05 4.58 | 0.00 -0.04 -0.03 | 0.00 0.00 | 2.59 2.59"]}, "curves_in_HSE06": {"columns": "x | Q in u½Å | the cell's energy in eV above its own minimum, of Ga_Al–v_Al(+2) | of Ga_Al–v_Al(+1). Brackets mark a point that the curve leaves out, as one charge's electrons are changing their state there or before it, and a dash one that wasn't obtained.", "points": ["-1.63 | -3.26 | 2.613 | (3.749)", "-1.22 | -2.42 | 1.410 | (2.444)", "-0.81 | -1.62 | 0.610 | 1.544", "-0.41 | -0.82 | 0.154 | 0.982", "0.00 | 0.00 | 0.000 | 0.649", "0.25 | 0.50 | 0.052 | 0.446", "0.50 | 1.00 | 0.196 | 0.225", "0.75 | 1.50 | 0.398 | 0.060", "1.00 | 1.99 | (0.606) | 0.000", "1.38 | 2.76 | (0.912) | 0.150", "1.77 | 3.53 | – | 0.603", "2.17 | 4.32 | – | 1.401", "2.58 | 5.16 | – | 2.600"]}, "repeats": {"HSE06_in_80_sites_at_one_k_point": {"note": "A relaxation energy is a rough one, from an extended curve.", "level_above_valence_band_eV": 0.48, "distance_u½Å": 1.92, "relaxation_energies_eV": [1.14, 1.06], "barriers_eV": {"electron": "not found, as the level stops moving", "hole": 0.11}}, "HSE06_in_380_sites_at_one_k_point": {"note": "A relaxation energy is a rough one, from an extended curve.", "level_above_valence_band_eV": 0.46, "distance_u½Å": 2.03, "relaxation_energies_eV": [1.02, 1.02], "barriers_eV": {"electron": "not found, as the level stops moving", "hole": 0.1}, "cross_sections_at_300_K_cm²": {"hole": 4.9e-19}}, "hole's_barrier_in_HSE06_by_a_search_in_all_coordinates_eV": "0.09"}, "host_crystal": {"primitive_cell_Å": ["-4.7596 0.0000 0.0000", "2.3798 -4.1219 0.0000", "-2.3798 1.3740 4.3321"], "supercell_matrix": [[-2, -3, -1], [0, 2, -1], [3, 0, -1]], "nearest_image_Å": 12.7, "means_over_directions_in_r²SCAN": {"optical_permittivity": 3.1, "static_permittivity": 10.1, "mean_longitudinal_optical_phonon_meV": 108}, "masses_of_one_band_and_valley_in_HSE06": {"electron": {"density_of_states": 0.38, "harmonic_mean": 0.38}, "hole": {"density_of_states": 2.1, "harmonic_mean": 0.9}}}, "notes_on_the_results": {"notes_with_values_in_HSE06_unless_they_name_another_method": ["This Ga_Al–v_Al(+2) lies 0.11 eV above the lowest that was found at that charge, and so is metastable. The level between the two charges' lowest states is at 0.55 eV from the valence band's edge.", "The search for starts, in HSE06 or r²SCAN, met a state well under its own lowest Ga_Al–v_Al(+2), at this charge or another, in which the host had rearranged further or another defect had formed. That state wasn't taken as a start.", "The search for starts, in HSE06 or r²SCAN, met a state a little under its own lowest Ga_Al–v_Al(+1), at this charge or another, in which the host had rearranged further or another defect had formed. That state wasn't taken as a start.", "In the search for starts Ga_Al–v_Al(+1) had another spin within 0.1 eV, so its spin is undecided.", "In the search for starts this pair at +2 and +1 lay above its separated parts at every Fermi level, so there it isn't bound, and would last only while they can't move.", "In HSE06 the level stops moving along the line before it reaches the conduction band. An excited state, which an extended curve may follow, or other motions could still take it there, so this doesn't show that electrons are captured slowly.", "In HSE06 the carrier moves to other atoms on the way to the conduction band, and the curves follow it. Its first orbital might still reach the band.", "In HSE06, DD-r²SCAN and HISS the carrier changes its orbital on the defect between the minima. The curves keep to one orbital, so barriers beyond that change are less sure.", "In r²SCAN the level lies outside the gap, so one of the two charges would give up its carrier to a band."]}, "run_times": ["HSE06 relaxation and search for lower electronic states in our DFT code, 4 runs (189 atoms): 28 to 36 s each on one H100.", "HSE06 in our DFT code: both charges' relaxations, the points of both curves, and the searches for lower electronic states, 3 runs (79 to 379 atoms): 99 to 693 s each on one H100.", "HSE06 relaxation of the perfect supercell, and band edges in the primitive cell, in our DFT code, 3 runs (80 to 380 atoms): 9 to 22 s each on one H200.", "HSE06 electron–phonon couplings with the band edges in our DFT code, 2 runs (189 to 379 atoms): 156 to 518 s each on one H100.", "DD-r²SCAN in our DFT code: both charges' relaxations, the points of both curves, and the searches for lower electronic states (189 atoms): 289 s on one H100.", "DD-r²SCAN relaxation of the perfect supercell, and band edges in the primitive cell, in our DFT code (190 atoms): 14 s on one H200.", "HISS in our DFT code: both charges' relaxations, the points of both curves, and the searches for lower electronic states (189 atoms): 271 s on one H100.", "HISS relaxation of the perfect supercell, and band edges in the primitive cell, in our DFT code (190 atoms): 28 s on one H200.", "r²SCAN in our DFT code: both charges' relaxations, the points of both curves, and the searches for lower electronic states (189 atoms): 886 s on 32 vCPUs (AMD EPYC 9755).", "r²SCAN relaxation of the perfect supercell, and band edges in the primitive cell, in our DFT code (190 atoms): 12 s on 32 vCPUs (AMD EPYC).", "HSE06 search for the two states' crossing in all coordinates, in our DFT code (189 atoms): 456 s on one H100.", "two points in the RPA on HSE06's orbitals in our DFT code, in the small cell, 2 runs (79 atoms): 121 to 124 s each on one H100."]}